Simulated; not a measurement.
{"step": "Hf(N(CH3)2)2CpN* → Hf(N(CH3)2)CpN* + N(CH3)2*", "abbreviations": {"Cp": "cyclopentadienyl, C5H5"}, "face": "HfN(100)", "about": "Part of a network of reactions for the thermal atomic layer deposition of HfN on itself. The slab was cut from the crystal at rev-vdW-DF2's lattice (a = 4.529 Å), and is 6.9 Å thick, with its lowest 50% of atoms held and Hf and N outermost. In rev-vdW-DF2 it had the lowest surface energy of 6 endings with the film's own formula, of 6 low-index faces that aren't polar, each in its smallest cell. In rev-vdW-DF2's tests of this slab with Cl, CO and an adatom, a finer k-mesh than the energies' moved an energy of adsorption by up to 0.02 eV (1.1%), a wider cell (where the site was the same) by 0.01 eV (0.6%), and more held layers by 0.07 eV (3.0%), where the percentages are of those energies' mean size. Its low work function can bring the program's warning of density in the vacuum, but 7.5 Å more vacuum moved the energies of NH₃, NH₂ and Br by at most 0.001 eV (0.1% of their binding). Vibrations are taken on a rigid slab, so by the reduced mass the stretch of a bond to one of its N, other than H's, can be a quarter or more too low.", "method": "Plane-wave PAW DFT in our DFT code. rev-vdW-DF2 made the structures and vibrations, from starts that learned potentials proposed, and r²SCAN+rVV10, optB88-vdW and RPBE are single points on those structures. optB88-vdW is close kin to rev-vdW-DF2, so their agreement shows little, and RPBE has no dispersion, so it binds large fragments too weakly. A star marks what is adsorbed. Each fragment is alone in its cell on a clean face, where a film that grows is crowded and rough. Energies are electronic, with no zero-point energy unless they say so. The slab is Hf60N60, with its lowest 60 atoms held, in a cell of 1.54 nm² by 25 Å, with a dipole correction. Its k-mesh is 2×2 shifted for structures and 3×3 shifted for energies, which are extrapolated from a Gaussian smearing of 0.2 eV. Each energy had a search for lower electronic states. rev-vdW-DF2's also tested for a magnet, and the other methods have spin only where it found one. Wavenumbers are with the slab held still, so by the reduced mass the stretch of a bond to one of its atoms is too low, by up to about half where that atom is much the lighter. Reactants and products are each at their lowest found, and apart, from runs that aren't among those timed here. Atoms count as bonded within 1.22 times the sum of their covalent radii plus 0.1 Å, and hollows of different stacking aren't told apart.", "search": "The learned potential PET-MAD began 18 scans and 40 guesses with the bonds half made, and refined the lowest, which it also tried at 24 other places. Another learned potential climbed from 32 copies of the lowest tops. DFT tried 1 of the lowest paths, and a lower one may exist. Moves between sites and conformers are taken to be faster than the step. One calculator jumped between all these structures, which is the likely cause of any warning on its trajectory's energy.", "known_errors": ["Against 15 barriers of small molecules on Ru, Rh, Ir and NiAl, derived from measurements (three are those of functionals that match molecular beams, one of them RPBE), the mean absolute error was 0.41 eV (46% of the mean size) in rev-vdW-DF2, 0.50 (55%) in r²SCAN+rVV10, 0.35 (39%) in optB88-vdW and 0.16 (18%) in RPBE. On average rev-vdW-DF2 put the 7 from the gas 0.56 eV (77%) too low, the 5 splittings on the surface 0.29 eV (31%) too low and the 3 recombinations 0.28 eV (22%) too high. In rev-vdW-DF2, 29 differences between them of over 0.2 eV (0.87 on average) were 58% off, and 86% had the right sign. So rev-vdW-DF2 missed our pass mark (0.2 eV and 25%, with differences under 50% off and 85% right in sign). RPBE met it. Trends between faces are barely tested. No measured case had a halogen, a precursor or a large ligand, or was on Mo or a silicide.", "In all 26 whole reactions that were checked against tabulated enthalpies (of metal halides, carbonyls and RuO₄), all four methods put the way from the gaseous precursor to the film too far uphill, by a mean 1.6 to 1.9 eV a molecule (47% to 57% of the mean size). Their spread doesn't show this error, and how it's shared among the steps is unknown.", "A random 162 steps were searched again on PET-MAD alone, about three times as hard and from another seed. In rev-vdW-DF2 its top was over 0.1 eV lower (about 14% of a typical barrier) in 24, and that much higher in 11. Only 10 of the lower ones were converged saddles that lead to the products, and those were at most 0.5 eV lower.", "As a test of the program alone, VASP made r²SCAN+rVV10 single points on the same structures for 1099 steps of smaller fragments without spin. Its barriers differed from our DFT code's by a mean 0.004 eV (0.6% of their mean size), and by at most 0.03."], "outcome": "The top is a saddle that was converged on DFT's forces, with a negative curvature along its mode. DFT relaxations from its two sides gave the structures before and after it. Those could stop at 0.05 eV/Å, so either may be a shelf and no true minimum. The Hf–N distance is already 3.03 Å in the minimum before this saddle, which is past what counts as a bond. DFT also followed that first stretch, and its top lies 0.12 eV lower in rev-vdW-DF2.", "top_above_the_reactants_eV": {"rev-vdW-DF2": 0.35, "r²SCAN+rVV10": 0.36, "optB88-vdW": 0.37, "RPBE": 0.53, "range": "0.18 eV, 45% of their mean size (0.02 eV without RPBE)"}, "reaction_energy_eV": {"rev-vdW-DF2": -0.21, "r²SCAN+rVV10": -0.18, "optB88-vdW": -0.18, "RPBE": -0.57, "range": "0.39 eV, 137% of their mean size (0.03 eV without RPBE)", "signs": "agree"}, "rates": {"about": "By transition-state theory, at kT/h over the highest in free energy of the top and the two sides, with no tunnelling, diffusion or count of equivalent paths. Where two fragments meet, a constant is per site, and is to be multiplied by both coverages. The adsorbate's atoms vibrate harmonically on a rigid slab, with imaginary modes and those under 50 cm⁻¹ raised to that, which understates the entropy of what is loosely bound.", "°C": [200, 300, 400], "forward": {"rev-vdW-DF2_zero_point_change_to_the_top_eV": -0.06, "rev-vdW-DF2_prefactor_over_the_top_at_300_°C_per_s": "7.6e+12", "log10_rate_constant_per_s": {"rev-vdW-DF2": [9.7, 10.3, 10.7], "r²SCAN+rVV10": [9.7, 10.3, 10.7], "optB88-vdW": [9.5, 10.1, 10.6], "RPBE": [7.8, 8.7, 9.4], "range": [1.9, 1.6, 1.3], "range_without_RPBE": [0.2, 0.2, 0.1]}}, "backward": {"rev-vdW-DF2_zero_point_change_to_the_top_eV": 0.04, "rev-vdW-DF2_prefactor_over_the_top_at_300_°C_per_s": "4.5e+10", "log10_rate_constant_per_s": {"rev-vdW-DF2": [4.3, 5.4, 6.1], "r²SCAN+rVV10": [4.6, 5.6, 6.3], "optB88-vdW": [4.4, 5.4, 6.2], "RPBE": [-1.5, 0.6, 2.1], "range": [6.1, 5.0, 4.2], "range_without_RPBE": [0.3, 0.2, 0.2]}}}, "in_rev-vdW-DF2": {"apart": {"Hf(N(CH3)2)2CpN*": "Hf to 4 Hf and 1 N; N to 1 Hf (×3)", "Hf(N(CH3)2)CpN*": "Hf to 4 Hf and 1 N; N to 1 Hf (×2)", "N(CH3)2*": "N to 1 Hf"}, "along_the_path": {"before": {"eV_against_the_top_on_the_structures_mesh": -0.12, "parting_Hf1–N6_Å": 3.03, "bonded": "Hf to 4 Hf and 1 N; N to 1 Hf (×3)"}, "top": {"eV_against_the_top_on_the_structures_mesh": 0.0, "parting_Hf1–N6_Å": 3.57, "bonded": "Hf to 4 Hf and 1 N; N to 1 Hf (×3)"}, "after": {"eV_against_the_top_on_the_structures_mesh": -0.71, "parting_Hf1–N6_Å": 5.09, "bonded": "Hf to 4 Hf and 1 N; N to 1 Hf (×3)"}}, "at_the_top": {"bonds_to_the_slab_Å": {"Hf1–N(s)": [2.21], "Hf1–Hf(s)": [3.07, 3.11, 3.38, 3.45], "N6–Hf(s)": [2.21], "N15–Hf(s)": [2.33], "N30–Hf(s)": [1.99]}, "own_bonds_Å": {"C2–N6": 1.45, "N6–C7": 1.46, "Hf1–N15": 2.23, "C11–N15": 1.47, "N15–C16": 1.47, "Hf1–C20": 2.75, "Hf1–C22": 2.58, "C20–C22": 1.41, "Hf1–C24": 2.47, "C22–C24": 1.43, "Hf1–C26": 2.57, "C24–C26": 1.42, "Hf1–C28": 2.74, "C20–C28": 1.42, "C26–C28": 1.43, "Hf1–N30": 1.92}, "bader_charge_e": -1.45, "bader_charges_e": {"Hf1": 1.99, "C2": 0.35, "N6": -1.15, "C7": 0.31, "C11": 0.3, "N15": -1.19, "C16": 0.3, "C20": -0.1, "C22": -0.16, "C24": -0.18, "C26": -0.17, "C28": -0.23, "N30": -1.45}, "work_function_eV": {"clean": 2.87, "with_it": 2.97}, "d_band_centre_of_the_bonded_atoms_when_clean_eV": 1.44, "largest_move_of_a_slab_atom_Å": 0.39, "wavenumbers_cm-1": "102i 59 66 88 98 101 119 120 138 147 174 182 186 230 232 245 256 263 267 270 275 286 312 323 370 427 494 496 596 599 602 718 746 755 771 822 828 848 883 910 915 995 1000 1017 1025 1042 1049 1056 1063 1096 1101 1110 1112 1117 1184 1202 1237 1348 1351 1356 1375 1382 1385 1393 1408 1410 1413 1421 1422 1435 1447 1450 1456 2675 2700 2742 2830 2850 2857 2884 2887 2892 2988 3015 3033 3053 3120 3140 3160 3181", "structure_Å": "Hf1 0.00 0.00 2.29; C2 3.78 -2.44 2.73; H3 3.52 -2.44 3.81; H4 4.89 -2.59 2.67; H5 3.33 -3.35 2.29; N6 3.34 -1.23 2.06; C7 3.89 -0.09 2.78; H8 5.01 -0.02 2.67; H9 3.72 -0.17 3.87; H10 3.42 0.84 2.45; C11 -1.71 2.58 2.78; H12 -0.74 2.99 2.49; H13 -2.55 3.24 2.41; H14 -1.79 2.60 3.88; N15 -1.87 1.21 2.26; C16 -3.17 0.73 2.77; H17 -3.39 -0.28 2.38; H18 -3.19 0.69 3.87; H19 -3.98 1.42 2.45; C20 -1.54 -1.68 3.83; H21 -2.62 -1.59 3.95; C22 -0.57 -1.01 4.60; H23 -0.76 -0.30 5.40; C24 0.72 -1.45 4.16; H25 1.68 -1.15 4.57; C26 0.52 -2.38 3.11; H27 1.28 -2.96 2.59; C28 -0.89 -2.52 2.89; H29 -1.38 -3.27 2.27; N30 1.19 1.50 2.19; Hf(s) -1.79 0.99 -0.06; Hf(s) 1.41 1.80 0.24; Hf(s) -0.97 -2.21 -0.08; Hf(s) 2.29 -1.37 0.11; N(s) 0.21 -0.23 0.11"}}, "notes": ["Whatever has over nine atoms other than H is in a wider cell than the rest. Each energy is taken against its own cell's clean slab."], "run_times": ["a search for a fragment's poses with the learned potential PET-MAD (150 atoms): 1,349 s on 16 vCPUs (AMD EPYC).", "a search for a step's saddles with the learned potential PET-MAD (150 atoms): 2,959 s on 16 vCPUs (AMD EPYC).", "rev-vdW-DF2 search for a saddle and its ends in our DFT code, with the learned potential PET-MAD choosing the steps, 2 runs (150 atoms): 2,414 to 2,776 s each on 16 vCPUs (Intel Xeon).", "rev-vdW-DF2 relaxation of a slab in our DFT code (120 atoms): 125 s on 16 vCPUs (AMD EPYC).", "a run of our DFT code that needed more memory, 2 runs (120 to 150 atoms): 241 to 1,107 s each on 16 vCPUs (AMD EPYC, Intel Xeon).", "rev-vdW-DF2 single point on a slab in our DFT code, with a search for lower electronic states, 2 runs (120 to 150 atoms): 850 to 928 s each on 32 vCPUs (AMD EPYC).", "r²SCAN+rVV10 single point on a slab in our DFT code, with a search for lower electronic states, 2 runs (120 to 150 atoms): 899 to 1,040 s each on 16 vCPUs (Intel Xeon).", "optB88-vdW single point on a slab in our DFT code, with a search for lower electronic states, 2 runs (120 to 150 atoms): 219 to 225 s each on 16 vCPUs (AMD EPYC).", "RPBE single point on a slab in our DFT code, with a search for lower electronic states, 2 runs (120 to 150 atoms): 162 to 222 s each on 16 vCPUs (AMD EPYC, Intel Xeon).", "rev-vdW-DF2 single point on a slab in our DFT code, with a search for lower electronic states (120 atoms): 70 s on 16 vCPUs (AMD EPYC).", "searches for saddles and their ends with a learned potential, and not DFT (150 atoms): 29 s on one shared H100.", "rev-vdW-DF2 force constants of an adsorbate by finite differences in our DFT code, 5 runs (150 atoms): 1,485 to 6,071 s each on 16 vCPUs (AMD EPYC, Intel Xeon)."]}